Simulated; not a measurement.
{"formula": "Na2MgSnSe4", "space_group": "C2", "property": "refractive index and optical absorption", "method": {"name": "r²SCAN+rVV10 by independent particles, moved to HSE06's gap, without excitons, local fields, phonons or spin–orbit coupling", "program": "dft", "known_error": "In our tests on 54 crystals with direct gaps over 1.2 eV, it missed the refractive index measured below the gap by 3% on average, while Abbe numbers were about a quarter too high, and absorption near the edge was often only half the measured."}, "notes": ["The onsets share the error of HSE06's gap. In our tests on 150 semiconductors to which it gave 1 to 4 eV, HSE06 missed the measured gap by 0.3 eV on average, and was up to about 1 eV too narrow in ionic ones.", "The remaining notes are on the crystal's structure and ground state.", "The gap in r²SCAN+rVV10 is typically 20 to 30% too narrow, by our tests."], "caution": "Some of these results are doubtful; see the notes after them.", "structure": {"cell": {"a": 8.811, "b": 8.779, "c": 6.945, "beta": 129.49}, "sites": [["Na", "2a", 0, 0, 0], ["Na", "2b", 0, 0.221, 0.5], ["Mg", "2a", 0, 0.4432, 0], ["Sn", "2b", 0, 0.6682, 0.5], ["Se", "4c", 0.2174, 0.501, 0.468], ["Se", "4c", 0.2267, 0.7781, 0.9395]], "relaxed_in": "r²SCAN+rVV10", "starting_structure": "a calculated one, made by putting other elements into a structure from the Materials Project or the Crystallography Open Database and relaxing it with the learned potential PET-OMat"}, "values": {"refractive_index_at_long_wavelengths": 2.34, "electronic_permittivity": 5.47, "refractive_index_at_589_nm": 2.55, "refractive_index_at_589_nm_by_polarisation": {"along b": 2.47, "at 3° from a": 2.49, "nearly perpendicular to the ab plane": 2.68}, "birefringence_at_long_wavelengths": 0.188, "birefringence_at_589_nm": 0.209, "abbe_number": null, "onset_of_direct_absorption_at_1_per_μm_eV": 2.45, "onset_above_band_gap_eV": 0.09, "onset_of_direct_absorption_at_10_per_μm_eV": 2.99, "direct_absorption_at_589_nm_per_μm": 0, "efficiency_of_an_ideal_solar_cell_0.5_μm_thick_by_direct_absorption_percent": 13.1}, "ground_state": {"method": "r²SCAN+rVV10", "program": "dft", "energy_above_hull_meV_per_atom": 35, "magnetic_order": "none"}, "notes_on_the_results": {"notes": ["Every transition is moved up by 0.47 eV, which makes the least direct gap 2.36 eV, as in HSE06. That is also its band gap.", "The transition across r²SCAN+rVV10's least direct gap, at Γ, is allowed: its Kane energy 2|p|²/m is 1.74 eV, as a mean over polarisations. Another strong transition lies only 0.11 eV higher, and isn't counted.", "Some polarisation reaches 1 per μm at 2.38 eV, and at 2.78 eV all of them do, a spread of 0.40 eV. The first polarisation lies along b and the last nearly perpendicular to the ab plane, 90° apart.", "Up to 9 eV, the mean ε₂, smoothed by 0.1 eV, has peaks of 4.6 at 3.6 eV, 9.1 at 5.6 eV and 9.0 at 6.3 eV.", "The mean index rises by 0.2502 from 656 to 486 nm, for an Abbe number of 6.2, which doesn't count, since the crystal absorbs at or near those wavelengths.", "Sunlight (AM1.5G) offers 8.0 mA/cm² above the band gap of 2.36 eV, of which a film 500 nm thick on a mirror, with no reflection at its front, absorbs 6.9. With only the radiative loss of a perfect absorber with that gap, a film's efficiency would be 13.1%.", "Spin–orbit coupling, which is left out, narrows the least direct gap by 0.09 eV, and may move the onsets by as much.", "The remaining notes are on the crystal's structure and ground state.", "The crystal's relaxation moved far from the starting structure.", "The crystal lies 35 meV per atom above another structure of this formula, one from our own calculations in space group P2/c."]}, "run_times": {"this_property": ["HSE06 single point with band energies (8 atoms, 48 k-points, bands at 5 k-points): 25 s on 16 vCPUs (Intel Xeon 6975P-C).", "r²SCAN+rVV10 single point with independent-particle optics (8 atoms, 75 k-points, 91 bands, k·p interpolation between the k-points): 35 s on 4 vCPUs (Intel Xeon).", "r²SCAN+rVV10 single point with independent-particle optics (8 atoms, 75 k-points, 1 k-point for the optics, 15 empty bands): 53 s on 4 vCPUs (Intel Xeon).", "Together these used 13 vCPU-minutes."]}}